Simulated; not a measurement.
{"formula": "Cs2Sr3Br8", "space_group": "C2/m", "property": "band gap", "method": {"name": "HSE06, without phonons or spin–orbit coupling, but for the values that name the coupling", "program": "dft"}, "notes": ["Coordinates of k are in the reciprocal axes of the conventional cell."], "structure": {"cell": {"a": 17.058, "b": 9.123, "c": 7.814, "beta": 108.85}, "sites": [["Cs", "4i", 0.2694, 0, 0.8333], ["Sr", "2a", 0, 0, 0], ["Sr", "4h", 0, 0.2588, 0.5], ["Br", "4i", 0.0994, 0, 0.4056], ["Br", "4i", 0.3847, 0, 0.5284], ["Br", "8j", 0.1041, 0.2265, 0.8937]], "relaxed_in": "r²SCAN+rVV10", "starting_structure": "a calculated one from the Alexandria database"}, "values": {"band_gap_eV": 5.68, "gap_type": "indirect", "valence_top_at": "zone-boundary point k = (0.5, 0.5, −0.5)", "conduction_bottom_at": "Γ", "least_direct_gap_eV": 5.79, "least_direct_gap_at": "Γ", "band_gap_with_spin_orbit_eV": 5.61}, "ground_state": {"method": "r²SCAN+rVV10", "program": "dft", "energy_above_hull_meV_per_atom": 70, "band_gap_eV": 5.03, "magnetic_order": "none"}, "notes_on_the_results": {"notes": ["The gap with spin–orbit coupling is HSE06's, less the 0.07 eV that the coupling takes from the gap in r²SCAN on this structure."], "on_the_method": {"known_error": "In our tests on ten ionic halides to which it gave 4 to 6 eV, HSE06 was 1.1 to 2.6 eV narrower than the measured band gap."}}, "run_times": {"this_property": ["HSE06 single point with band energies (13 atoms, 8 k-points, bands at 3 k-points): 18 s on 16 vCPUs (AMD EPYC).", "r²SCAN single point, 2 runs (13 atoms): 20 s (72 k-points) and 21 s (24 k-points) on 4 vCPUs (Intel Xeon).", "r²SCAN single point with band energies (13 atoms, 24 k-points, bands at 60 k-points): 10 s on 16 vCPUs (AMD EPYC).", "r²SCAN single point with band energies, 2 runs (13 atoms, 24 k-points): 25 s (bands at 20 k-points) and 25 s (bands at 15 k-points) on 4 vCPUs (Intel Xeon).", "r²SCAN+SOC single point with band energies (13 atoms, 24 k-points, with a search for the band edges over many further k-points): 15 s on 16 vCPUs (AMD EPYC).", "Together these used 18 vCPU-minutes.", "Of these, the runs added for a study of the band edges with spin–orbit coupling (methods run: r²SCAN, r²SCAN+SOC) used 13 vCPU-minutes.", "A calculation may also rest on runs that weren't added for it."]}}